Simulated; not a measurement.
{"title": "Electromigration: the electrons' wind on Hf as it jumps into a vacancy of HfSi2", "method": "Plane-wave PAW DFT, at 570 eV with a Fermi–Dirac smearing of 0.1 eV and no spin–orbit coupling, in a cell of 120 sites at the cold lattice. r²SCAN relaxed this named jump's ends, from shaken starts, and its path, by a nudged elastic band of five images that also tried three routes to the side, and searched its start and top for lower electronic states. Other routes through the crystal weren't searched here. On a spline through that band, and with no further relaxation, 23 images (half of them by symmetry) gave self-consistent Hamiltonians on 4×4×4 k-points, which the program projected on s, p and d orbitals on 2×2×2. The highest energy is that of a parabola through the top three. The wind is from our own script, and not from that program. It sets each Hamiltonian into the infinite crystal, solves for the scattered waves at the Fermi level (broadened by 0.06 eV) to all orders, fills them as a current would with one relaxation time for all, and sums their work on the atom and its yielding neighbours. Between images it interpolates the Hamiltonians by a cubic, and takes more points of that wherever the force peaks. PBEsol, RPBE and LAK take the same path, scaled to each one's own volume of the crystal, and start from the same spin state. This is a jump in the bulk, whereas atoms in a thin line mostly move along its boundaries and faces. LAK's energies aren't given.", "our tests": "From cells of 64 sites to ones of 108 or 125, r²SCAN's K changed by 1 to 11% for the own atoms of Al, Cu and Mo, by 9 µΩ·cm (over half of a value near zero) for Rh's, and by 40% for Ni in NiAl. From about 100 sites to twice as many, it changed by 7% for that jump and by 4% for one of Al in CuAl2. Twice as many images changed it by 2% or less for Mn in Cu and Nb in Al3Nb, by 3 and 12 µΩ·cm (17% and nearly all, of values near zero) for Ir in IrAl and Rh in RhSi, and by 6 to 48% for Co in Cu, Rh, Ir, W and Co2Si, whose electronic state seems to switch on the way. A band of 11 images changed it by at most 5% in five crooked jumps, and twice the broadening raised Mo's by 11%. On unrelaxed jumps in PBEsol, a rough second route through the program's own linear response gave the force at the top within about 15% in Cu and Al and 35% in Mo. The single relaxation time is untested, and matters most where electrons and holes nearly cancel.", "lab check": "This method missed its lab check. Against 14 firmly measured effective charges times resistivities, nearly all in noble or simple metals, the main method had the wrong sign in 1 (sodium, whose cold cell distorted), and erred by a factor of 1.7 on average, with a wrong sign counted as tenfold. Against 14 less certain ones it had the wrong sign in 4, and the factor was 3.3. In transition metals its sign was wrong in 3 of 4. Most measurements include the direct force, and laboratories differ severalfold. We found none for Ru, Mo, Rh, Ir, W or a compound.", "host": {"formula": "HfSi2", "structure": "C49", "space group": "Cmcm (63)", "a, b and c in r²SCAN, Å": [3.657, 14.595, 3.641]}, "jump": {"sites": "from the Hf site to another", "length, Å": 3.64, "in units of a, b and c": [0.0, 0.0, -1.0], "its path, in r²SCAN": "With its copies this jump leads only along chains. The path bends 1.0 Å off the straight line."}, "result": {"about": "K is the current's work over the whole jump, divided by the jump's length, the charge e and the current density. It's negative where the atom is pushed along the electrons' flow, towards the anode, and K over the metal's resistivity is the wind's part of this jump's effective charge Z*. The field's direct force isn't in it. An element's measured Z* combines all the jumps that carry it through the crystal, and a solute's also has the flow of vacancies around it.", "the wind's coefficient K, in µΩ·cm, for a current along the jump": {"r²SCAN": -70, "PBEsol": -92, "RPBE": -78, "LAK": -46}, "K with the Fermi level 0.05 eV lower and higher, in r²SCAN": [-68, -71], "direction": "As calculated, with the current along the jump, the wind pushes it along the electrons' flow in each method, and their range is 64% of their mean. K's real sign may be the opposite, since this method often had the wrong sign against the few, uncertain measurements in transition metals. This record's doubts may reach the sign too.", "the size of its mean force at 10 MA/cm², in r²SCAN, eV/µm": 0.07, "the highest energy over the start, with no current, eV": {"r²SCAN": 5.53, "PBEsol": 5.72, "RPBE": 5.06}, "rates": {"about": "The common logarithm of (kT/h) exp(−E/kT), per second, for this jump once the vacancy is there, with the highest energy as E. The prefactor is assumed, so it may be a power of ten or two off. In our tests, larger cells changed such barriers by up to 7%, or by up to about 2.5 powers of ten at 105 °C.", "105 °C": {"r²SCAN": -60.8, "PBEsol": -63.3, "RPBE": -54.5}, "400 °C": {"r²SCAN": -28.3, "PBEsol": -29.7, "RPBE": -24.7}}}, "along the path, in r²SCAN": {"the atom's progress along the jump at each image, Å": [-0.02, -0.05, -0.06, -0.04, 0.04, 0.18, 0.37, 0.6, 0.88, 1.18, 1.5, 1.83, 2.16, 2.48, 2.78, 3.05, 3.29, 3.48, 3.62, 3.69, 3.71, 3.7, 3.67], "energy at each image, eV": [0.0, 0.22, 0.67, 1.19, 1.72, 2.48, 3.56, 4.56, 5.18, 5.49, 5.53, 5.51, 5.53, 5.49, 5.18, 4.56, 3.56, 2.48, 1.72, 1.19, 0.67, 0.22, 0.0], "K in each stretch between images, µΩ·cm (none where the atom advances under 0.08 Å, though the work there counts in the whole)": [null, null, null, null, -46, -128, -68, -93, -77, -113, -37, -37, -114, -77, -93, -68, -126, -47, null, null, null, null], "its nearest atoms in r²SCAN, Å": {"at the start": ["2 Si at 2.65", "2 Si at 2.69", "2 Si at 2.77", "2 Si at 2.78", "2 Si at 2.91"], "at the top": ["1 Si at 2.41", "1 Si at 2.60", "2 Si at 2.61", "1 Si at 2.74", "1 Hf at 2.84"]}, "the whole defect's resistivity, µΩ·cm per at.%": {"by our script, with Ziman's formula, along the jump": {"at the start": 27.1, "at the middle image": 67.5}, "at the start, as a mean over directions": {"by that formula": 42.7, "by the program's own solver, in r²SCAN": 41.4}}}, "series": ["The electrons' wind on the host atoms in conductors for wiring"], "structures, in r²SCAN": {"crystal": {"primitive vectors, Å": [[0.0, 0.0, -3.6406], [-3.6569, 0.0, 0.0], [-1.8285, 7.2977, 0.0]], "atoms, Å": ["Hf -3.6569 1.5438 -2.7304", "Hf -1.8285 5.7539 -0.9101", "Si -1.8285 3.645 -2.7304", "Si -3.6569 3.6527 -0.9101", "Si -1.8285 0.7756 -0.9101", "Si -3.6569 6.5221 -2.7304"], "supercell, in primitive vectors": [[2, -3, 1], [-2, -3, 1], [-2, -2, -1]]}, "the jump's two sites, Å": [[-3.6569, 1.5438, -2.7304], [-3.6569, 1.5438, -6.371]], "the atom and its nearest at the start, from its first site": ["Hf 0 0.004 0.025", "Si -1.698 -0.639 -1.899", "Si 1.697 -0.636 -1.9", "Si -1.834 -0.779 1.823", "Si 1.835 -0.778 1.823", "Si -0.001 2.017 -1.874", "Si -0.001 2.118 1.819", "Si -1.823 2.102 0.003", "Si 1.826 2.102 0.003", "Si 1.841 -2.247 -0.047", "Si -1.841 -2.248 -0.046", "Hf 0 -3.074 1.798", "Hf 0 -3.071 -1.817", "Hf 0 0.002 3.637", "Hf -3.649 -0.01 -0.012", "Hf 3.65 -0.009 -0.012", "Si -1.78 2.018 -3.643", "Si 1.784 2.02 -3.643", "Si -1.832 2.102 3.638", "Si 1.835 2.102 3.638"], "the atom and its nearest at the top, from its first site": ["Hf -0.866 -0.562 -1.796", "Si -2.092 1.518 -1.823", "Si -1.814 -2.229 -0.041", "Si 1.742 -0.584 -1.824", "Si -1.803 -2.21 -3.59", "Si 0.286 1.922 -1.825", "Hf 0.083 -3.242 -1.821", "Hf -3.643 0.038 0.001", "Hf -3.636 0.04 -3.641", "Si -1.745 2.072 0.361", "Si -1.747 2.074 -4.005", "Si 1.794 -2.177 -0.027", "Si -1.679 -0.687 1.714", "Si 1.797 -2.181 -3.615", "Si -1.677 -0.683 -5.358", "Hf -3.643 -3.082 -1.82", "Si 1.875 2.057 0.057", "Si 1.874 2.056 -3.697", "Si -4.193 2.176 -1.818", "Si 1.682 -0.611 1.723", "Si 1.682 -0.613 -5.364"]}, "notes_on_the_results": {"doubts": ["Another atom moves 2.3 Å from its site on the way."]}, "run_times": ["r²SCAN relaxation of the perfect crystal (6 atoms): 64 s on 8 vCPUs (AMD EPYC).", "r²SCAN relaxations and nudged elastic band in the DFT code (119 atoms): 15,826 s on 16 vCPUs (Intel Xeon).", "r²SCAN single points along a jump, with their models in local orbitals, in the DFT code (119 atoms): 4,693 s on 32 vCPUs (AMD EPYC).", "PBEsol stresses of the perfect crystal, for its volume, in the DFT code (6 atoms): 99 s on 8 vCPUs (AMD EPYC).", "PBEsol single points along a jump, with their models in local orbitals, in the DFT code (119 atoms): 3,158 s on 32 vCPUs (AMD EPYC).", "RPBE stresses of the perfect crystal, for its volume, in the DFT code (6 atoms): 98 s on 8 vCPUs (AMD EPYC).", "RPBE single points along a jump, with their models in local orbitals, in the DFT code (119 atoms): 7,632 s on 32 vCPUs (AMD EPYC 9755).", "LAK stresses of the perfect crystal, for its volume, in the DFT code (6 atoms): 75 s on 8 vCPUs (AMD EPYC).", "LAK single points along a jump, with their models in local orbitals, in the DFT code (119 atoms): 5,794 s on 32 vCPUs (AMD EPYC).", "r²SCAN residual resistivity in the DFT code (119 atoms): 956 s on 16 vCPUs (Intel Xeon 6975P-C)."]}